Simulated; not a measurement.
{"material": "amorphous Nb₃₇Al₃₅La₂₈ oxide", "nominal_atomic_percent": {"Al": 12.2, "La": 9.76, "Nb": 12.89, "O": 65.16}, "how_its_cells_were_made": "The learned potential PET-MAD-S 1.6 cooled 6 melts of about 100 atoms (starting temperature 3600 to 4300 K) at 79 to 94 K/ps, with its pressure corrected to DFT's, to 45% of their starting temperature, and then to 300 K in a few ps. VASP, in r²SCAN+rVV10 without spin, then relaxed each glass's atoms and volume at 0 K. Springs kept the hot anions from pairing. So fast a quench leaves more disorder than a real glass has, and the composition may really crystallise or unmix.", "cell": "Number 2 of 6. One cell's values scatter about the glass's.", "atoms_in_the_cell": {"Al": 12, "La": 9, "Nb": 13, "O": 64}, "structure": {"method": "A learned potential's quench, last relaxed in r²SCAN+rVV10 by our DFT code.", "cubic_cell_side_angstrom": 11.013, "positions_angstrom": {"Al": [[8.54, 2.05, 10.88], [10.03, 4.66, 10.29], [7.89, 6.25, 1.36], [7.81, 1.54, 2.68], [0.16, 2.03, 9.23], [5.54, 1.44, 9.53], [6.34, 1.85, 5.19], [9.29, 10.54, 4.49], [1.22, 2.87, 0.67], [3.45, 6.94, 8.64], [6.61, 10.02, 4.87], [5.11, 0.73, 1.76]], "La": [[9.75, 4.18, 2.6], [8.35, 1.16, 7.56], [2.82, 2.95, 3.77], [3.15, 10.44, 10.48], [7.76, 9.86, 0.17], [5.44, 4.35, 7.19], [2.18, 6.3, 1.01], [7.65, 7.03, 4.66], [3.6, 0.17, 6.59]], "Nb": [[0.13, 7.16, 8.15], [2.44, 10.04, 3.18], [2.01, 4.03, 7.05], [5.22, 7.61, 10.81], [4.34, 3.57, 0.1], [10.64, 8.15, 2.36], [0.81, 6.08, 4.72], [0.54, 10.21, 7.44], [8.57, 8.89, 7.43], [4.19, 7.62, 5.41], [9.42, 4.86, 6.77], [10.7, 0.32, 1.86], [5.75, 4.03, 3.06]], "O": [[9.06, 6.95, 2.53], [1.21, 0.22, 6.16], [7.79, 0.49, 5.28], [5.58, 8.56, 4.44], [10.93, 10.09, 3.52], [4.18, 4.89, 3.1], [9.54, 0.66, 0.34], [7.27, 1.36, 9.87], [9.63, 10.09, 6.33], [5.18, 6.59, 9.16], [9.71, 9.52, 1.45], [7.04, 9.05, 6.42], [9.74, 5.14, 4.87], [9.95, 5.53, 8.75], [3.21, 2.69, 6.7], [0.44, 5.7, 6.72], [9.55, 3.08, 6.91], [10.58, 0.62, 8.42], [7.15, 5.4, 2.81], [0.25, 2.24, 2.02], [3.36, 8.08, 10.13], [3.94, 10.45, 2.08], [5.36, 0.34, 4.96], [8.86, 5.12, 0.48], [4.61, 0.3, 8.64], [5.06, 3.13, 9.35], [7.15, 7.46, 0.36], [5.16, 3.3, 4.89], [5.39, 6.2, 5.51], [10.26, 8.73, 8.77], [4.7, 1.33, 0.12], [3.13, 9.35, 4.78], [2.08, 10.22, 8.44], [4.45, 7.01, 1.31], [0.89, 5.28, 3.02], [6.79, 0.3, 1.98], [1.62, 6.73, 9.08], [5.46, 9.5, 10.88], [10.78, 7.54, 4.32], [2.23, 0.75, 3.81], [6.43, 2.2, 6.95], [3.42, 4.98, 10.46], [0.44, 4.4, 0.28], [4.95, 2.3, 2.52], [3.86, 8.04, 7.18], [0.07, 7.29, 0.81], [3.23, 5.38, 7.56], [1.39, 4.03, 5.25], [1.66, 8.3, 2.56], [2.78, 3.23, 1.31], [5.78, 4.27, 0.95], [1.34, 10.67, 1.37], [0.9, 3.34, 8.33], [0.85, 8.32, 6.84], [8.22, 2.69, 1.43], [7.3, 2.7, 3.88], [9.68, 2.92, 9.84], [8.1, 9.31, 4.02], [7.9, 9.88, 8.83], [9.16, 7.17, 6.89], [9.34, 0.88, 3.26], [1.35, 1.68, 10.43], [7.62, 5.11, 6.67], [2.59, 6.65, 4.85]]}}, "density": {"method": "The volume that VASP's r²SCAN+rVV10 gave after the learned potential's quench.", "known_error": "It was 4% from the measured density (root mean square) in 45 oxide glasses and dense films.", "g_per_cm3": 4.73}, "thermal_conductivity": {"method": "Calculated by the harmonic theory of Allen and Feldman, in r²SCAN+rVV10 without spin, by our plane-wave PAW DFT code. That relaxed the cell's atoms again at its volume, to 0.003 eV/Å, and found its force constants by perturbation theory, at 500 eV and Γ. They were interpolated to 4×4×4 wavevectors, with the long-ranged forces of the Born charges. A mode's diffusivity sums its couplings to the others by the heat flux, and we gave that sum's delta function a Gaussian's standard deviation of 1.2 meV, which is four spacings of the lower half of the modes. The modes have Bose–Einstein statistics, and the structure is frozen at every temperature. Anharmonicity, the long free paths of sound waves, any electrons' heat and a film's interfaces are left out.", "known_error": "It usually reads low, and it failed its check on films. For about 55 bulk oxide glasses at room temperature, it gave a median 0.8 of the measured value, and 0.65 to 1.1 for eight in ten. About a quarter of those were measured as diffusivities, which we multiplied by our own heat capacities. For 19 oxide and nitride films the median was 0.8 too, but that range was 0.5 to 1.6, and it predicted the changes between one laboratory's films no better than assuming none. In–Zn and In–Ga–Zn oxides read 0.45 to 0.75, and no oxide of Hf or Zr could be checked. Other temperatures are nearly unchecked, and the cold values can be much lower still, as Si₃N₄'s was at 100 K.", "at_300_k_w_per_m_k": 0.725, "along_x_y_and_z_at_300_k_w_per_m_k": [0.786, 0.718, 0.67], "by_temperature_w_per_m_k": {"100 K": 0.356, "150 K": 0.495, "200 K": 0.596, "250 K": 0.67, "300 K": 0.725, "400 K": 0.796, "500 K": 0.837, "600 K": 0.862}}, "dielectric_response": {"method": "Perturbation theory in r²SCAN+rVV10 by our DFT code, on a shifted 2×2×2 mesh, with the ions' part from the harmonic modes at Γ. One soft mode can dominate that part in a cell.", "known_error": "These weren't themselves checked against measurements. In 356 oxide cells both constants were a median 2% above those of a method in VASP, whose static constant erred by about 25% against measured oxides. That one was 1.6 to 1.8 times too high for five of nine films with much La or Zr, and only 0.4 to 0.6 of the four highest measured constants, those of Nb₂O₅, SrTa₂O₆, LaLuO₃ and a bismuth borate.", "electronic_dielectric_constant": 3.84, "static_dielectric_constant": 16.4, "mean_born_charges_e": {"Al": 3.0, "La": 4.33, "Nb": 5.15, "O": -2.22}}, "run_times": ["r²SCAN+rVV10 relaxation, perturbation theory with a field and Allen–Feldman sums in our DFT code (98 atoms): 496 s on 16 vCPUs (AMD EPYC)."]}